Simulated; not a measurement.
{"formula": "TaZn16", "space_group": "Cmcm", "property": "relaxed structure and formation energy", "method": {"name": "r²SCAN", "program": "dft", "known_error": "On alloys and other crystals with few anions or none in our tests, it missed measured formation enthalpies by 0.05 eV per atom and volumes by 1.5% on average. Its competing phases and elements may have used any of our builds. Put on one zero, their energies agreed within 0.13 meV per atom in nine of ten, but about one magnetic run in fifty ended in another state."}, "notes": ["A learned potential took the relaxation's first steps, and DFT finished it. No distortion of lower symmetry was looked for, except any that an order of spins or orbitals brings, so the crystal may be unstable against one.", "The values with spin–orbit coupling rest on a further run, with no atom moved. All the others leave it out.", "The hull is built from a list of measured and predicted phases of these elements, in the same method. Most of those were relaxed by a learned potential and then loosely by DFT, which in a few left the potential's cell as it was.", "In our tests the cohesive energies of 22 transition metals missed by 0.4 eV per atom on average, and a compound carries its elements' errors in proportion.", "The states at the Fermi level are averaged over about 0.1 eV.", "A label such as Zn1 counts that element's sites, in the structure's order.", "The formation energy is relative to bcc Ta and hcp Zn.", "Our list of phases has no other structure of this formula, so none was compared."], "values": {"formation_energy_eV_per_atom": -0.029, "energy_above_hull_meV_per_atom": 0, "cohesive_energy_eV_per_atom": 1.88, "band_gap_eV": 0.0, "states_at_fermi_level_per_eV_per_atom": 0.2, "unenhanced_sommerfeld_coefficient_mJ_per_K2_per_mol_of_atoms": 0.48, "density_g_per_cm3": 8.3, "volume_Å3_per_atom": 14.45, "magnetic_order": "none", "formation_energy_with_spin_orbit_eV_per_atom": -0.028, "band_gap_with_spin_orbit_eV": 0.0, "states_at_fermi_level_with_spin_orbit_per_eV_per_atom": 0.2, "dimensions_of_bonding": 3, "is_polar": false, "nearest_neighbours_Å": {"Zn–Zn": 2.47, "Ta–Zn": 2.74}, "neighbours": {"Ta": "15 Zn at 2.74 to 2.91 Å", "Zn1": "10 Zn (2 at 2.56, 4 at 2.59 and 4 at 2.78 Å) and 2 Ta at 2.91 Å [icosahedron]", "Zn2": "10 Zn (8 at 2.70 and 2 at 3.07 Å) and 1 Ta at 2.74 Å", "Zn3": "11 Zn (9 at 2.52 to 2.72 and 2 at 3.06 Å) and 1 Ta at 2.82 Å", "Zn4": "12 Zn at 2.57 to 2.79 Å", "Zn5": "10 Zn at 2.48 to 3.07 Å and 1 Ta at 2.78 Å", "Zn6": "12 Zn at 2.47 to 3.06 Å and 1 Ta at 2.90 Å", "Zn7": "11 Zn at 2.57 to 3.13 Å and 1 Ta at 2.85 Å"}, "lowest_mixture_of_other_formulas": [{"formula": "Zn", "share_of_atoms": 0.824}, {"formula": "TaZn2", "space_group": "P6_3/mmc", "share_of_atoms": 0.176, "formation_energy_eV_per_atom": -0.16, "structure_is_from": "the Materials Project"}], "energy_above_that_mixture_meV_per_atom": -1}, "structure": {"cell": {"a": 7.623, "b": 11.246, "c": 11.458}, "sites": [["Ta", "4c", 0, 0.0472, 0.25], ["Zn", "4a", 0, 0, 0], ["Zn", "4c", 0, 0.291, 0.25], ["Zn", "8f", 0, 0.177, 0.64], ["Zn", "8f", 0, 0.3811, 0.5327], ["Zn", "8g", 0.1629, 0.6418, 0.25], ["Zn", "16h", 0.168, 0.1872, 0.0696], ["Zn", "16h", 0.2053, 0.4462, 0.1331]], "relaxed_in": "r²SCAN", "before_relaxation": {"source": "a guess, made by putting other elements into another crystal's structure, and relaxing or resizing it with learned potentials", "space_group": "Cmcm", "cell": {"a": 7.654, "b": 11.197, "c": 11.43}, "sites": [["Ta", "4c", 0, 0.0459, 0.25], ["Zn", "4a", 0, 0, 0], ["Zn", "4c", 0, 0.2915, 0.25], ["Zn", "8f", 0, 0.1799, 0.6396], ["Zn", "8f", 0, 0.3838, 0.5307], ["Zn", "8g", 0.1633, 0.6405, 0.25], ["Zn", "16h", 0.1673, 0.1875, 0.0716], ["Zn", "16h", 0.2106, 0.4442, 0.1343]]}}, "notes_on_the_results": {"notes": ["The relaxed crystal is itself among the listed phases, one built by analogy with a form of NbZn₁₆.", "No lower state came from starting with parallel or opposed spins."]}, "run_times": {"relaxation_and_ground_state": ["The learned potential PET-MAD, first guess at the structure, which DFT may not use (34 atoms): 11 s on 4 vCPUs (AMD EPYC).", "r²SCAN single point (34 atoms, 18 k-points, spin-polarised): 61 s on 4 vCPUs (Intel Xeon).", "r²SCAN single point, 12 runs: from 13 s (34 atoms, 108 k-points, light settings) to 1.8 min (68 atoms, 48 k-points, spin-polarised, light settings) on 16 vCPUs, summing to 9.2 min.", "r²SCAN relaxation (34 atoms, 96 k-points, 9 steps): 80 s on 16 vCPUs (Intel Xeon).", "r²SCAN single point with band energies (34 atoms, 108 k-points, bands at 78 k-points): 60 s on 16 vCPUs (Intel Xeon).", "r²SCAN single point with density of states (34 atoms, 63 k-points, 504-point k-mesh for the density of states): 42 s on 16 vCPUs (Intel Xeon).", "r²SCAN+SOC single point with density of states (34 atoms, 63 k-points, 504-point k-mesh for the density of states): 3.6 min on 16 vCPUs (Intel Xeon).", "Together these used 4.3 vCPU-hours."]}}